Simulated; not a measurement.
{"property": "XPS core-level shifts at a defect", "host": "4H-SiC", "formula": "SiC", "space_group": "P6_3mc", "defect": "an interstitial H", "symbol": "H_i(-1)", "charge": -1, "series": ["Core-level shifts of the host's atoms around an interstitial guest in 4H-SiC"], "method": "Every value is calculated by DFT, and not measured, in the plane-wave PAW program VASP 6.6.1. The cell has 160 sites, on a lattice from r²SCAN in our DFT code, with one mean-value k-point, a cutoff of 410 eV and the PAW files C, H and Si_GW. The start is the lowest state of this charge in an earlier search of many sites, shapes and spins, in r²SCAN and HSE06. Its relaxation is in the meta-GGA r²SCAN, as a closed shell. That state's bonds, charges and core levels are used to choose at most three atoms, within 5.5 Å of the defect. On that structure, r²SCAN, the screened hybrid HSE06 and the GGA PBEsol give each one's binding energy as the difference of two total energies (ΔSCF), without and with a whole core hole. Its electron leaves the cell, the valence electrons relax, and the atoms and the other core electrons are held. The hole has no spin, and there is no spin–orbit coupling. Such an energy holds a constant of the PAW file, so only its shift is given, from a reference in the same supercell. Our own code aligns each cell with the perfect one by its far atoms' core levels, and takes out the potential of a charged defect's images, as Kumagai and Oba's point charges (Phys. Rev. B 89, 195205) in the crystal's calculated static permittivity. Bader charges are from critic2, with the smooth valence density summed in the whole density's basins, so they can differ from all-electron ones. The warm-ups start from neutral atoms' density, which in a charged cell draws a harmless warning from VASP's mixer (BRMIX).", "definitions": "A positive shift is to a higher binding energy. It's that between two peaks of one sample, with one Fermi level, in the limit of few defects. A defect that moves the Fermi level also moves all the peaks together, which isn't counted. A charged defect's own potential is counted, with no screening by free carriers or by a nearby defect of the other sign. The initial-state part is from the Kohn–Sham core level in the ground state, and the screening part is the rest, which is negative where the electrons screen the hole better than at the reference. The final state is the one that an SCF with a closed shell reached, and there are no satellites, widths or intensities. Few atoms lie beside a dilute defect, so a shift doesn't show that its peak could be seen. A small v is a vacancy.", "lab_check": "This method missed its lab check, whose mark was a mean miss of 25%. On 36 shifts of a host's atom with one or two known bonds changed, r²SCAN's mean miss was 0.63 eV, or 56% of the measured shifts' mean size (59% in HSE06 and 52% in PBEsol). Of the 34 that were measured at 0.3 eV or more, it gave 33 the right sign and 1 almost no shift, but it gave the smaller shift of Si–H in silicon the wrong sign. All are lines of O, C, Si, Ge or As, so no metal's line was checked, and none was measured at a lone defect in a bulk crystal. They are of the same bond at a surface, at an interface or in a film, where its strain, screening and charge differ. Our shift was too large in 13 of the 14 where our defect was charged (mostly O–H), and too small in 15 of the 22 where it was neutral. On 6 shifts between two forms of a guest, mostly in heavily doped or implanted samples, r²SCAN's mean miss was 2.55 eV (89%), with every sign right. Most of that miss is from two shifts in SiO₂ between forms of opposite charge, which it made about 2.5 times too large.", "known_error": "In our tests in r²SCAN, a cell about twice as large moved 35 shifts at 16 charged defects by a mean 0.02 eV (1.5% of their mean size) and at most 0.08, and 12 shifts at 6 neutral ones by a mean 0.04 eV (6%) and at most 0.15, at a deep defect in silicon. A cutoff of 600 eV with harder PAW files for the light elements moved 20 shifts by a mean 0.01 eV (0.7%). Like atoms' core levels in the perfect cells differ by up to 0.04 eV, and mostly by under 0.01, so a shift of under 0.1 eV means little. Searching 61 defects again, with three times the random moves, found a lower state at 7 of their 183 stable charges (4%).", "notes": ["H has no core level.", "In our tests on a few gas molecules, the frozen core of this PAW file for Si made Si 2p shifts about 10% larger than all-electron ΔSCF's in PySCF with bonds to F or Cl, and about 20% with bonds to O."], "lines": [{"line": "C 1s", "atom": "C7", "which": "of the C at and around the defect, the one with the largest initial-state shift, which is on or near a site of its own, 2.2 Å from the nearest part of the defect", "neighbours_in_r²SCAN": "4 Si at 1.86 to 1.90 Å", "Bader_charge_in_r²SCAN_e": -2.73, "against": "the line of C on the same kind of site in the perfect crystal", "shift_eV": {"r²SCAN": -0.61, "HSE06": -0.61, "PBEsol": -0.57}, "shift_from_the_mean_line_of_all_its_sites_eV": {"r²SCAN": -0.58, "HSE06": -0.59, "PBEsol": -0.54}, "agreement_between_methods": "The three methods agree on the sign. They span 0.04 eV, or 7% of their mean size.", "parts_in_r²SCAN_eV": {"initial_state": -0.58, "screening": -0.03}, "alignment_and_images_included_in_r²SCAN_eV": -0.31, "reference_sites_in_r²SCAN": [{"share": 0.5, "neighbours": "4 Si at 1.88 to 1.90 Å", "Bader_charge_e": -2.73, "shift_from_the_mean_eV": -0.03}, {"is_this_atom's": true, "share": 0.5, "neighbours": "4 Si at 1.89 Å", "Bader_charge_e": -2.73, "shift_from_the_mean_eV": 0.03}]}, {"line": "Si 2p", "atom": "Si2", "which": "of the Si at and around the defect, the one with the largest initial-state shift, which is on or near a site of its own, 1.8 Å from the nearest part of the defect", "neighbours_in_r²SCAN": "1 H at 1.79 Å and 4 C at 1.89 to 1.96 Å", "Bader_charge_in_r²SCAN_e": 2.73, "against": "the line of Si on the same kind of site in the perfect crystal", "shift_eV": {"r²SCAN": -0.5, "HSE06": -0.51, "PBEsol": -0.5}, "shift_from_the_mean_line_of_all_its_sites_eV": {"r²SCAN": -0.48, "HSE06": -0.49, "PBEsol": -0.48}, "agreement_between_methods": "The three methods agree on the sign. They span 0.01 eV, or 2% of their mean size.", "parts_in_r²SCAN_eV": {"initial_state": -0.44, "screening": -0.06}, "alignment_and_images_included_in_r²SCAN_eV": -0.31, "reference_sites_in_r²SCAN": [{"share": 0.5, "neighbours": "4 C at 1.88 to 1.89 Å", "Bader_charge_e": 2.74, "shift_from_the_mean_eV": -0.02}, {"is_this_atom's": true, "share": 0.5, "neighbours": "4 C at 1.89 to 1.90 Å", "Bader_charge_e": 2.73, "shift_from_the_mean_eV": 0.02}]}], "structure_in_r²SCAN": {"shape": "One H lies between the sites, with 4 Si at 1.79 to 1.81 Å.", "largest_force_eV_per_Å": 0.01, "triplet_above_the_closed_shell_at_this_structure_and_k_point_eV": 2.73, "nearest_and_most_shifted_atoms": {"columns": "atom, x, y and z (Å from the defect's middle), Bader charge (e), and initial-state shift (eV; C 1s and Si 2p) from its own site in the perfect crystal, or for one of the defect's own atoms from its reference", "rows": ["H1 0.000 0.000 0.000 -0.73 –", "Si2 0.000 0.000 1.788 +2.73 -0.44", "Si3 1.475 0.852 -0.616 +2.74 -0.43", "Si4 -1.475 0.852 -0.618 +2.74 -0.43", "Si5 0.001 -1.705 -0.618 +2.74 -0.43", "C6 -1.579 0.912 1.275 -2.73 -0.58", "C7 0.001 -1.825 1.275 -2.73 -0.58", "C8 1.581 0.913 1.277 -2.73 -0.58", "C9 1.576 -0.910 -1.302 -2.72 -0.56", "C10 0.001 1.820 -1.304 -2.72 -0.57", "C11 -1.576 -0.911 -1.304 -2.72 -0.56", "Si12 -1.538 -2.673 1.877 +2.73 -0.39", "Si13 -3.085 0.005 1.877 +2.73 -0.39", "Si14 -1.547 2.669 1.880 +2.73 -0.39", "Si15 1.538 -2.674 1.880 +2.73 -0.39", "Si16 3.085 0.005 1.881 +2.73 -0.38", "C17 0.000 0.002 3.745 -2.72 -0.49", "C18 0.003 -3.536 -1.263 -2.72 -0.46"]}, "primitive_cell_Å": ["3.0779 0.0000 0.0000", "-1.5390 2.6655 0.0000", "0.0000 0.0000 10.0772"], "supercell_matrix": [[0, 4, 0], [2, -1, -1], [-5, -2, 0]], "nearest_image_Å": 12.3}, "run_times": ["r²SCAN relaxation in VASP, with core levels and a triplet's single point (161 atoms): 358 s on 16 vCPUs (AMD EPYC).", "r²SCAN relaxation of the perfect cell in VASP, with core levels and Bader charges (160 atoms): 369 s on 16 vCPUs (AMD EPYC).", "r²SCAN single points without a core hole and with each, in VASP, from a semilocal warm-up, 3 runs (160 to 161 atoms): 379 to 901 s each on 16 vCPUs (AMD EPYC).", "HSE06 single point without a core hole, in VASP, from a semilocal warm-up, 2 runs (160 to 161 atoms): 651 to 842 s each on 16 vCPUs (AMD EPYC, Intel Xeon).", "HSE06 single point with a core hole, in VASP, from a semilocal warm-up, 6 runs (160 to 161 atoms): 397 to 885 s each on 16 vCPUs (AMD EPYC, Intel Xeon).", "PBEsol single points without a core hole and with each, in VASP, from a semilocal warm-up, 3 runs (160 to 161 atoms): 191 to 249 s each on 16 vCPUs (AMD EPYC).", "PBEsol single point without a core hole, in VASP, from a semilocal warm-up (160 atoms): 72 s on 16 vCPUs (AMD EPYC).", "r²SCAN single point in VASP, and its Bader charges in critic2, 2 runs (160 to 161 atoms): 228 to 357 s each on 16 vCPUs (AMD EPYC)."]}